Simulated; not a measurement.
{"title": "Electromigration: the electrons' wind on Si as it jumps into a vacancy of HfSi", "method": "Plane-wave PAW DFT, at 570 eV with a Fermi–Dirac smearing of 0.1 eV and no spin–orbit coupling, in a cell of 128 sites at the cold lattice. r²SCAN relaxed this named jump's ends, from shaken starts, and its path, by a nudged elastic band of five images that also tried three routes to the side, and searched its start and top for lower electronic states. Other routes through the crystal weren't searched here. On a spline through that band, and with no further relaxation, 15 images (half of them by symmetry) gave self-consistent Hamiltonians on 4×4×4 k-points, which the program projected on s, p and d orbitals on 2×2×2. The highest energy is that of a parabola through the top three. The wind is from our own script, and not from that program. It sets each Hamiltonian into the infinite crystal, solves for the scattered waves at the Fermi level (broadened by 0.06 eV) to all orders, fills them as a current would with one relaxation time for all, and sums their work on the atom and its yielding neighbours. Between images it interpolates the Hamiltonians by a cubic, and takes more points of that wherever the force peaks. PBEsol, RPBE and LAK take the same path, scaled to each one's own volume of the crystal, and start from the same spin state. This is a jump in the bulk, whereas atoms in a thin line mostly move along its boundaries and faces. LAK's energies aren't given.", "our tests": "From cells of 64 sites to ones of 108 or 125, r²SCAN's K changed by 1 to 11% for the own atoms of Al, Cu and Mo, by 9 µΩ·cm (over half of a value near zero) for Rh's, and by 40% for Ni in NiAl. From about 100 sites to twice as many, it changed by 7% for that jump and by 4% for one of Al in CuAl2. Twice as many images changed it by 2% or less for Mn in Cu and Nb in Al3Nb, by 3 and 12 µΩ·cm (17% and nearly all, of values near zero) for Ir in IrAl and Rh in RhSi, and by 6 to 48% for Co in Cu, Rh, Ir, W and Co2Si, whose electronic state seems to switch on the way. A band of 11 images changed it by at most 5% in five crooked jumps, and twice the broadening raised Mo's by 11%. On unrelaxed jumps in PBEsol, a rough second route through the program's own linear response gave the force at the top within about 15% in Cu and Al and 35% in Mo. The single relaxation time is untested, and matters most where electrons and holes nearly cancel.", "lab check": "This method missed its lab check. Against 14 firmly measured effective charges times resistivities, nearly all in noble or simple metals, the main method had the wrong sign in 1 (sodium, whose cold cell distorted), and erred by a factor of 1.7 on average, with a wrong sign counted as tenfold. Against 14 less certain ones it had the wrong sign in 4, and the factor was 3.3. In transition metals its sign was wrong in 3 of 4. Most measurements include the direct force, and laboratories differ severalfold. We found none for Ru, Mo, Rh, Ir, W or a compound.", "host": {"formula": "HfSi", "structure": "FeB type", "space group": "Pnma (62)", "a, b and c in r²SCAN, Å": [6.869, 3.771, 5.227]}, "jump": {"sites": "from the Si site to another", "length, Å": 3.77, "in units of a, b and c": [0.0, 1.0, 0.0], "its path, in r²SCAN": "With its copies this jump leads only along chains. The path bends 0.9 Å off the straight line."}, "result": {"about": "K is the current's work over the whole jump, divided by the jump's length, the charge e and the current density. It's negative where the atom is pushed along the electrons' flow, towards the anode, and K over the metal's resistivity is the wind's part of this jump's effective charge Z*. The field's direct force isn't in it. An element's measured Z* combines all the jumps that carry it through the crystal, and a solute's also has the flow of vacancies around it.", "the wind's coefficient K, in µΩ·cm, for a current along the jump": {"r²SCAN": 277, "PBEsol": 265, "RPBE": 270, "LAK": 282}, "K with the Fermi level 0.05 eV lower and higher, in r²SCAN": [323, 223], "direction": "As calculated, with the current along the jump, the wind pushes it against the electrons' flow in each method, and their range is 6% of their mean. K's real sign may be the opposite, since this method often had the wrong sign against the few, uncertain measurements in transition metals.", "the size of its mean force at 10 MA/cm², in r²SCAN, eV/µm": 0.28, "the highest energy over the start, with no current, eV": {"r²SCAN": 4.97, "PBEsol": 4.96, "RPBE": 4.55}, "rates": {"about": "The common logarithm of (kT/h) exp(−E/kT), per second, for this jump once the vacancy is there, with the highest energy as E. The prefactor is assumed, so it may be a power of ten or two off. In our tests, larger cells changed such barriers by up to 7%, or by up to about 2.5 powers of ten at 105 °C.", "105 °C": {"r²SCAN": -53.3, "PBEsol": -53.2, "RPBE": -47.7}, "400 °C": {"r²SCAN": -24.1, "PBEsol": -24.0, "RPBE": -20.9}}}, "along the path, in r²SCAN": {"the atom's progress along the jump at each image, Å": [0.02, 0.21, 0.41, 0.66, 0.95, 1.25, 1.57, 1.89, 2.2, 2.52, 2.82, 3.11, 3.36, 3.56, 3.75], "energy at each image, eV": [0.0, 0.27, 1.01, 2.14, 3.43, 4.42, 4.88, 4.97, 4.88, 4.42, 3.43, 2.14, 1.01, 0.27, 0.0], "K in each stretch between images, µΩ·cm": [52, 168, 261, 297, 372, 420, 260, 260, 420, 373, 297, 261, 169, 52], "its nearest atoms in r²SCAN, Å": {"at the start": ["1 Si at 2.43", "1 Si at 2.45", "2 Hf at 2.69", "2 Hf at 2.71", "1 Hf at 2.72", "1 Hf at 2.82", "1 Hf at 2.85"], "at the top": ["1 Hf at 2.32", "1 Hf at 2.33", "1 Si at 2.33", "2 Hf at 2.63"]}, "the whole defect's resistivity, µΩ·cm per at.%": {"by our script, with Ziman's formula, along the jump": {"at the start": 98.7, "at the middle image": 147.0}}}, "series": ["The electrons' wind on the host atoms in conductors for wiring"], "structures, in r²SCAN": {"crystal": {"primitive vectors, Å": [[0.0, 3.7706, 0.0], [0.0, 0.0, 5.2267], [6.869, 0.0, 0.0]], "atoms, Å": ["Hf 1.2055 0.9426 1.956", "Hf 5.6635 2.828 3.2708", "Hf 2.229 2.828 4.5693", "Hf 4.64 0.9426 0.6574", "Si 0.2951 0.9426 4.4999", "Si 6.5739 2.828 0.7268", "Si 3.1394 2.828 1.8866", "Si 3.7296 0.9426 3.3401"], "supercell, in primitive vectors": [[0, 0, 2], [2, 2, 1], [-2, 2, -1]]}, "the jump's two sites, Å": [[0.2951, 0.9426, 4.4999], [0.2951, 4.7132, 4.4999]], "the atom and its nearest at the start, from its first site": ["Si -0.009 0.023 0.017", "Si -0.549 1.969 1.372", "Si -0.586 -1.882 1.452", "Hf -1.483 1.904 -1.228", "Hf 1.927 1.896 0.063", "Hf 1.926 -1.876 0.071", "Hf 0.909 0.014 -2.538", "Hf -1.5 -1.88 -1.222", "Hf 0.903 0.009 2.683", "Hf -2.51 0.017 1.393", "Si -3.415 0.021 -1.156", "Si 3.428 0.013 -1.149", "Si -0.001 -3.769 0.004", "Si -0.585 1.889 -3.782", "Si -0.588 -1.88 -3.769", "Si 2.842 1.883 2.613", "Si 2.842 -1.88 2.612", "Si 2.848 1.888 -2.62", "Si 2.842 -1.878 -2.608", "Hf 4.343 0.005 1.383", "Hf -2.52 0.008 -3.84"], "the atom and its nearest at the top, from its first site": ["Si 0.37 1.886 -0.859", "Hf -1.905 1.884 -1.339", "Si -0.532 1.887 1.29", "Hf 2.43 1.885 0.234", "Hf 0.971 3.782 -2.586", "Hf 0.971 -0.011 -2.586", "Si -0.634 1.885 -3.77", "Si 2.933 1.886 -2.599", "Si 3.489 3.818 -1.173", "Si 3.489 -0.049 -1.173", "Hf 0.943 0.025 2.687", "Hf 0.943 3.746 2.686", "Hf -2.55 3.764 1.363", "Hf -2.55 0.006 1.362", "Hf 1.957 5.648 0.07", "Hf 1.958 -1.879 0.071", "Hf -1.515 5.624 -1.226", "Hf -1.517 -1.854 -1.225"]}, "run_times": ["r²SCAN relaxation of the perfect crystal (8 atoms): 45 s on 8 vCPUs (AMD EPYC).", "r²SCAN relaxations and nudged elastic band in the DFT code, in which at least one calculation stopped for want of memory (127 atoms): 8,155 s on 16 vCPUs (Intel Xeon 6975P-C).", "r²SCAN relaxations and nudged elastic band in the DFT code (127 atoms): 293 s on one H100.", "r²SCAN single points along a jump, with their models in local orbitals, in the DFT code (127 atoms): 4,538 s on 32 vCPUs (AMD EPYC).", "PBEsol stresses of the perfect crystal, for its volume, in the DFT code (8 atoms): 83 s on 8 vCPUs (AMD EPYC).", "PBEsol single points along a jump, with their models in local orbitals, in the DFT code (127 atoms): 12,085 s on 32 vCPUs (Intel Xeon).", "RPBE stresses of the perfect crystal, for its volume, in the DFT code (8 atoms): 84 s on 8 vCPUs (AMD EPYC).", "RPBE single points along a jump, with their models in local orbitals, in the DFT code (127 atoms): 6,700 s on 32 vCPUs (Intel Xeon).", "LAK stresses of the perfect crystal, for its volume, in the DFT code (8 atoms): 76 s on 8 vCPUs (AMD EPYC).", "LAK single points along a jump, with their models in local orbitals, in the DFT code (127 atoms): 8,898 s on 32 vCPUs (AMD EPYC 9755).", "r²SCAN residual resistivity in the DFT code, in which at least one calculation stopped for want of memory: 310 s on 16 vCPUs (Intel Xeon).", "r²SCAN residual resistivity in the DFT code (127 atoms): 49 s on one H100."]}